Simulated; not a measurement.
{"formula": "LaPdSn3", "space_group": "Cmmm", "property": "Bader charges", "method": {"name": "r²SCAN, with Bader's analysis of the density", "program": "our DFT code", "known_error": "In our tests on over 100 crystals, our DFT code's and VASP's mean charges of an element differed by 0.01 e in the median, and by about 0.3 e at most, in perchlorates, where our DFT code's match a calculation with all the electrons."}, "notes": ["Sites are numbered by element in the order of the structure's list, and are given only where an element's atoms differ by 0.05 e or more.", "A Bader charge is not an oxidation state: in a salt it's usually smaller, and in an alloy it also counts how the atoms share the space.", "Our own script averages the atoms' charges, and gives any maximum of the density on a bond between two like atoms of a non-metal or metalloid to those atoms.", "Electrons between the atoms, as in an electride, count as an atom's unless the density has a maximum there.", "The values leave out spin–orbit coupling."], "values": {"mean_charges_e": {"La": 1.5, "Pd": -0.98, "Sn": -0.17}, "charges_of_unlike_sites_e": {"Sn1": 0.08, "Sn2": 0.06, "Sn3": -0.66}, "mean_basin_volumes_Å3": {"La": 24.6, "Pd": 22.5, "Sn": 27.6}}, "structure": {"cell": {"a": 4.602, "b": 24.74, "c": 4.563}, "sites": [["La", "4i", 0, 0.1677, 0], ["Pd", "4j", 0, 0.3875, 0.5], ["Sn", "4i", 0, 0.4426, 0], ["Sn", "4j", 0, 0.0577, 0.5], ["Sn", "4j", 0, 0.2829, 0.5]], "relaxed_in": "r²SCAN", "starting_structure": "a calculated one from the Open Quantum Materials Database"}, "ground_state": {"method": "r²SCAN", "program": "our DFT code", "energy_above_hull_meV_per_atom": 0, "magnetic_order": "none"}, "run_times": {"this_property": ["Our DFT code, r²SCAN single point with Bader charges (10 atoms, 336 k-points): 47 s on 4 vCPUs (AMD EPYC)."]}}